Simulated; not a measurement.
{"formula": "PtAuZn", "space_group": "Amm2", "property": "orbital make-up of the electronic states", "method": {"name": "r²SCAN, with Löwdin's projections of the states", "program": "our DFT code", "known_error": "In our tests on 61 crystals, our DFT code and VASP agreed within 0.05 eV on a centre and 1 point on a share nine times in ten, but another choice of orbitals often changes a share by 10 to 60% of itself, and typically moves a centre by 0.1 eV, or by 0.3 for an early metal's d and 0.7 for a metal's p."}, "notes": ["Our DFT code projects the states on free atoms' orbitals, made orthogonal by Löwdin's method, and our own script averages over energy, so counts and shares are approximate.", "A shell's centre is the mean energy of the middle 80% of its filled states, over all its element's atoms, and its marks are the means around their 10% and 90% points. Its count includes its share of the bonds, so a formally empty shell has one too.", "In our tests against measurement (in arXiv:1505.05245 and arXiv:2007.11150), r²SCAN put the d states of Zn and Cd 1.6 to 3.2 eV too high.", "Energies are from the Fermi level, and states are counted down to −12 eV, or −17 for Zn 3d. A shell may have gaps between its marks, so its centre is a mean and needn't be a level. Weight in a distant band can pull a mark far out, and the centre too.", "Densities of states are of both spins, and are converged to about 5%, except beside narrow peaks and in dips. Those at the Fermi level are averaged over about 0.1 eV, so beside a steep edge they take in its tail.", "These states are calculated without spin–orbit coupling, which would split Au 5d and Pt 5d."], "caution": "Some of these results are doubtful; see the notes after them.", "structure": {"cell": {"a": 3.787, "b": 4.065, "c": 11.994}, "sites": [["Pt", "2a", 0, 0, 0], ["Pt", "2a", 0, 0, 0.3257], ["Au", "2a", 0, 0, 0.6547], ["Au", "2b", 0.5, 0, 0.8282], ["Zn", "2b", 0.5, 0, 0.1609], ["Zn", "2b", 0.5, 0, 0.4842]], "relaxed_in": "r²SCAN", "starting_structure": "a calculated one from the Alexandria database"}, "values": {"filled_shells": {"Pt 5d": {"electrons_per_atom": 9.3, "centre_eV": -3.09, "lower_mark_eV": -6.0, "upper_mark_eV": -1.4}, "Au 5d": {"electrons_per_atom": 9.7, "centre_eV": -4.86, "lower_mark_eV": -6.8, "upper_mark_eV": -2.3}, "Zn 3d": {"electrons_per_atom": 10.0, "centre_eV": -7.52, "lower_mark_eV": -7.9, "upper_mark_eV": -6.4}}, "states_at_the_fermi_level_per_eV_per_atom": 0.18, "mean_states_per_eV_per_atom_in_ranges_from_the_fermi_level": {"−1.5 to 0 eV": 0.41, "−0.3 to 0 eV": 0.2, "0 to 0.3 eV": 0.17, "0 to 1.5 eV": 0.28}, "shares_at_the_fermi_level_percent": {"Pt 5d": 28, "Au 5d": 10, "Zn 3d": 1, "the rest": 61}, "states_at_the_fermi_level_per_eV_per_atom_of_its_element": {"Pt 5d": 0.15, "Au 5d": 0.053, "Zn 3d": 0.005}}, "ground_state": {"method": "r²SCAN", "program": "our DFT code", "energy_above_hull_meV_per_atom": 83, "magnetic_order": "none"}, "repeats": [{"of": "the analysis of the shells", "report": ["Our own script projected VASP's r²SCAN states of our DFT code's structure on free atoms' orbitals, made orthogonal by Löwdin's method, so counts and shares are approximate.", "Filled states per atom, of the shells that this analysis covers, with their centre, and in brackets their mean energies around the 10% and the 90% mark: Pt 5d, 9.3 electrons at −3.08 eV (−6.00 to −1.37); Au 5d, 9.7 electrons at −4.88 eV (−6.82 to −2.32); Zn 3d, 10.0 electrons at −7.53 eV (−7.91 to −6.47).", "Energies are from the Fermi level, and states are counted down to −12 eV, or −17 for Zn 3d. A shell may have gaps between its marks, and a little weight in a distant band can pull either one far out."]}, {"of": "the analysis of the Fermi level", "report": ["Our own script projected VASP's r²SCAN states of our DFT code's structure on free atoms' orbitals, made orthogonal by Löwdin's method, so counts and shares are approximate.", "States at the Fermi level, per eV and per atom of each element: Pt 5d 0.156, Au 5d 0.053 and Zn 3d 0.005. So the states there are 28% Pt 5d, 9% Au 5d, 1% Zn 3d and 61% in other orbitals.", "All the states, of both spins, per eV and atom: 0.185 at the Fermi level. Below it they average 0.203 over 0.3 eV and 0.411 over 1.5 eV, and above it 0.172 and 0.279.", "Within 1.5 eV of the Fermi level, and averaged over about 0.1 eV, that density is highest (1.00) at the lower end of that range. It is lowest (0.17) at +0.20 eV."]}], "notes_on_the_results": {"notes": ["Within 1.5 eV of the Fermi level the density of states, per eV and atom and averaged over about 0.1 eV, is highest (1.02) at the lower end of that range. Within 1.5 eV of the Fermi level it is lowest (0.17) at +0.20 eV.", "The rest of the states lies in shells that aren't named, such as most elements' outer s, or in no orbital, as between the atoms. At the Fermi level it is so large that the named shells are a poor description. Most metals' empty p shells aren't projected on, so their neighbours' counts and shares take in part of that weight."]}, "run_times": {"this_property": ["Our DFT code, r²SCAN single point with density of states (6 atoms, 9×9×9 k-mesh, 17×17×17 k-mesh for the density of states): 35 s on 16 vCPUs (AMD EPYC)."]}}